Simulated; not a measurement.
{"formula": "In2NpCl3F3", "space_group": "Amm2", "property": "magnetic ground state among collinear orders", "method": {"name": "r²SCAN", "program": "dft", "known_error": "On compounds of Ce, Yb and the actinides in our tests, it told rightly whether a magnet has a net moment or is an antiferromagnet in 29 of 41, and gave moments to 30 of 43 that have no magnetic order."}, "notes": ["The moments are spins alone, and a site's is that within a sphere whose radius is about 0.4 of its atom's shortest bond.", "A partly filled 5f shell has several states in r²SCAN, and a calculation can end in one that is up to 0.1 eV per atom above the lowest, with another gap and another ranking of the magnetic orders. An order of the 5f electrons can distort a crystal far more here than it really does: in our tests it strained a cubic one by 3.5%.", "The moments on neptunium are the spins alone, without the orbital moment, which opposes the spin and is usually as large or larger. The real moments on neptunium, and their order, may be quite different, or they may vanish.", "r²SCAN puts the filled 5f levels of neptunium too high and the empty ones too low, so the real gap may be much wider than r²SCAN's, as it was by 1.5 to 2 eV in our tests of three dioxides. Spin–orbit coupling, which is left out, splits the 5f bands of neptunium, and may change the band gap markedly."], "caution": "Some of these results are doubtful; see the notes after them.", "values": {"magnetic_order": "ferromagnetic", "kind_of_order_is_decided_in_this_method": false, "net_moment_μB_per_formula_unit": 3.0, "magnetisation_T": 0.17, "site_moments_μB": {"Np": 2.71}, "list_of_orders_from_another_structure_or_filling": [{"order": "parallel spins", "energy_meV_per_magnetic_atom": 0}, {"order": "spins opposed in none of the Np–Np pairs at 3.65 Å, none at 7.17 Å and all at 8.43 Å", "energy_meV_per_magnetic_atom": 0.4}, {"order": "spins opposed in none of the Np–Np pairs at 3.65 Å, all at 7.17 Å and half at 8.43 Å", "energy_meV_per_magnetic_atom": 0.4}, {"order": "spins opposed in half of the Np–Np pairs at 3.65 Å, all at 7.17 Å and half at 8.43 Å", "energy_meV_per_magnetic_atom": 39}, {"order": "spins opposed in all of the Np–Np pairs at 3.65 Å, none at 7.17 Å and none at 8.43 Å", "energy_meV_per_magnetic_atom": 79}]}, "structure": {"cell": {"a": 3.653, "b": 15.259, "c": 7.171}, "sites": [["In", "4d", 0, 0.1565, 0], ["Np", "2b", 0.5, 0, 0.4848], ["Cl", "2b", 0.5, 0, 0.0759], ["Cl", "4e", 0.5, 0.1601, 0.6645], ["F", "2a", 0, 0, 0.6837], ["F", "4d", 0, 0.0809, 0.3726]], "relaxed_in": "r²SCAN", "starting_structure": "a calculated one from the Alexandria database"}, "ground_state": {"method": "r²SCAN", "program": "dft", "energy_above_hull_meV_per_atom": 179}, "notes_on_the_results": {"notes": ["By their coarse meshes of k-points, the list's energies can be several meV off.", "The runs in the list of orders had another structure, spin state or filling of the orbitals than the ground state, so their energies don't measure the coupling of its spins.", "The crystal's relaxation began in space group P-62m with 9 atoms in the primitive cell, and didn't keep that symmetry.", "The magnetic order is undecided, since the lowest states are too close to rank with confidence. One of them has opposed spins and no net moment, and the values are for another.", "This is the lowest state found from 17 collinear starts. The list's distances and energies, per Np, are from rougher runs with fewer k-points, on one structure close to the final one. With the two compared states relaxed and with the full k-points, the best other state (spins opposed in half of the pairs at 3.65 Å, all at 7.17 Å and half at 8.43 Å) lies 0.1 meV per Np higher. The list leaves out further states, from +79 up.", "The starting structure's symmetry leaves electrons in a partly filled degenerate level, so strains that split it were tried too, and led to this state.", "Parallel spins gain 138 meV per Np on leaving the crystal's symmetry, under which the electrons share a degenerate level's orbitals equally. That comes from filling some of those orbitals rather than others, together with the distortion, and mostly from the filling if the atoms hardly move.", "Spin–orbit coupling, which the search of orders leaves out, splits an f shell's levels by itself, so the real crystal may gain nothing by distorting.", "Its bands and formation energy have no values with spin–orbit coupling, since the further runs for that didn't find the crystal's gap again, even without the coupling.", "The sizes of their spin moments in μB with the coupling, and in brackets without it, are: Np 2.57 (2.71), net 2.87 (3.00) per formula unit."]}}